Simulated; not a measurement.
{"formula": "CsTl2HgBr6", "space_group": "Cm", "property": "orbital make-up of the electronic states", "method": {"name": "r²SCAN+rVV10, with Löwdin's projections of the states", "program": "our DFT code", "known_error": "In our tests on 61 crystals, our DFT code and VASP agreed within 0.05 eV on a centre and 1 point on a share nine times in ten, but another choice of orbitals often changes a share by 10 to 60% of itself, and typically moves a centre by 0.1 eV, or by 0.3 for an early metal's d and 0.7 for a metal's p."}, "notes": ["Our DFT code projects the states on free atoms' orbitals, made orthogonal by Löwdin's method, and our own script averages over energy, so counts and shares are approximate.", "A shell's centre is the mean energy of the middle 80% of its filled states, over all its element's atoms, and its marks are the means around their 10% and 90% points. Its count includes its share of the bonds, so a formally empty shell has one too.", "Energies are from the Fermi level, and states are counted down to −17 eV. A shell may have gaps between its marks, so its centre is a mean and needn't be a level. Weight in a distant band can pull a mark far out, and the centre too.", "Densities of states are of both spins, and are converged to about 5%, except beside narrow peaks and in dips. Those at the Fermi level are averaged over about 0.1 eV, so beside a steep edge they take in its tail.", "The empty d shell of Cs isn't projected on, though those of Ca, Sr and Ba are. So the other atoms' figures take in part of that weight, and can read up to about a fifth higher than they would beside one of those three.", "The rest of the states lies in shells that aren't named, such as most elements' outer s, or in no orbital, as between the atoms. Most metals' empty p shells aren't projected on, so their neighbours' counts and shares take in part of that weight.", "These states are calculated without spin–orbit coupling, which would split Br 4p, Cs 5p, Hg 5d and Tl 6p."], "caution": "The crystal's structure or ground state is in some doubt; see the notes after the results.", "structure": {"cell": {"a": 11.354, "b": 10.493, "c": 7.846, "beta": 129.66}, "sites": [["Cs", "2a", 0, 0, 0], ["Tl", "4b", 0.0172, 0.2924, 0.5495], ["Hg", "2a", 0.3192, 0, 0.8248], ["Br", "2a", 0.0216, 0, 0.4794], ["Br", "2a", 0.5762, 0, 0.9101], ["Br", "4b", 0.2588, 0.2819, 0.516], ["Br", "4b", 0.2904, 0.1937, 0.0308]], "relaxed_in": "r²SCAN+rVV10", "starting_structure": "a calculated one from the Alexandria database"}, "values": {"filled_shells": {"Cs 5p": {"electrons_per_atom": 6.0, "centre_eV": -7.8, "lower_mark_eV": -7.9, "upper_mark_eV": -7.7}, "Tl 6s": {"electrons_per_atom": 1.8, "centre_eV": -4.37, "lower_mark_eV": -6.2, "upper_mark_eV": -0.6}, "Tl 6p": {"electrons_per_atom": 1.1, "centre_eV": null, "lower_mark_eV": null, "upper_mark_eV": -1.6}, "Hg 5d": {"electrons_per_atom": 10.0, "centre_eV": -6.49, "lower_mark_eV": -6.8, "upper_mark_eV": -5.1}, "Br 4p": {"electrons_per_atom": 5.4, "centre_eV": -2.2, "lower_mark_eV": -4.4, "upper_mark_eV": -1.3}}, "states_at_the_fermi_level_per_eV_per_atom": 0.17, "mean_states_per_eV_per_atom_in_ranges_from_the_fermi_level": {"−1.5 to 0 eV": 0.51, "−0.3 to 0 eV": 0.18, "0 to 0.3 eV": 0.21, "0 to 1.5 eV": 0.067}, "shares_at_the_fermi_level_percent": {"Br 4p": 57, "Tl 6s": 34, "Tl 6p": 6, "the rest": 3}, "states_at_the_fermi_level_per_eV_per_atom_of_its_element": {"Tl 6s": 0.3, "Tl 6p": 0.052, "Hg 5d": 0.006, "Br 4p": 0.17}}, "ground_state": {"method": "r²SCAN+rVV10", "program": "our DFT code", "energy_above_hull_meV_per_atom": 100, "magnetic_order": "none"}, "notes_on_the_results": {"notes": ["Part of Tl 6p lies far down, among the s bands, which pull its lower mark down to −14.7 eV, and can pull its centre too, which comes out at −5.38 eV, so neither is given as a value.", "Within 1.5 eV of the Fermi level the density of states, per eV and atom and averaged over about 0.1 eV, is highest (2.21) at the lower end of that range. Within 1.5 eV of the Fermi level it is lowest (0.000) at +1.30 eV.", "The remaining notes are on the crystal's structure and ground state.", "The crystal's relaxation moved far from the starting structure."]}, "run_times": {"this_property": ["Our DFT code, r²SCAN+rVV10 single point with density of states (10 atoms, 6×6×6 k-mesh, 1,100-point k-mesh for the density of states): 2.0 min on 16 vCPUs (Intel Xeon)."]}}